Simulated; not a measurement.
{"material": "amorphous La₇₄Al₂₀Zr₆ oxide", "nominal_atomic_percent": {"Al": 7.91, "La": 29.25, "O": 60.47, "Zr": 2.37}, "how_its_cells_were_made": "The learned potential PET-MAD-S 1.6 cooled 6 melts of about 101 atoms (starting temperature 3700 to 4200 K) at 81 to 92 K/ps, with its pressure corrected to DFT's, to 45% of their starting temperature, and then to 300 K in a few ps. VASP, in r²SCAN+rVV10 without spin, then relaxed each glass's atoms and volume at 0 K. Springs kept the hot anions from pairing. So fast a quench leaves more disorder than a real glass has, and the composition may really crystallise or unmix.", "cell": "Number 3 of 6. One cell's values scatter about the glass's.", "atoms_in_the_cell": {"Al": 8, "La": 30, "O": 61, "Zr": 2}, "structure": {"method": "A learned potential's quench, last relaxed in r²SCAN+rVV10 by our DFT code.", "cubic_cell_side_angstrom": 11.581, "positions_angstrom": {"Al": [[0.22, 9.94, 1.62], [6.25, 9.51, 3.81], [8.94, 9.49, 2.13], [10.5, 10.91, 9.34], [6.91, 1.86, 10.94], [8.88, 6.93, 0.26], [0.31, 8.44, 10.49], [1.65, 3.57, 7.8]], "La": [[4.93, 1.03, 5.9], [2.87, 10.0, 4.87], [5.91, 8.35, 6.82], [4.33, 10.59, 9.23], [2.48, 3.39, 4.47], [10.25, 1.72, 5.68], [6.76, 4.6, 1.07], [0.81, 0.74, 3.35], [10.57, 9.59, 5.54], [9.1, 7.94, 8.56], [3.5, 9.56, 1.36], [8.44, 6.8, 3.68], [10.64, 5.28, 6.27], [10.35, 2.66, 9.04], [7.61, 4.71, 8.74], [4.68, 1.45, 1.98], [1.93, 7.5, 7.53], [4.66, 6.21, 3.73], [7.08, 3.67, 5.25], [5.04, 6.93, 10.15], [7.91, 0.56, 3.48], [1.34, 0.28, 7.76], [7.77, 11.48, 7.86], [0.13, 5.34, 10.59], [11.01, 4.18, 2.47], [7.03, 10.06, 11.29], [1.52, 1.57, 11.46], [4.33, 2.65, 9.43], [9.65, 1.37, 0.63], [1.09, 7.33, 3.18]], "O": [[7.24, 2.19, 1.07], [6.87, 5.16, 3.29], [3.28, 10.8, 7.05], [4.89, 9.05, 11.17], [3.18, 2.87, 7.21], [10.83, 7.46, 7.14], [8.42, 5.62, 5.65], [1.3, 7.19, 9.77], [1.82, 5.11, 6.94], [4.62, 4.22, 5.14], [4.51, 5.84, 0.83], [9.13, 3.29, 7.05], [4.15, 6.74, 6.19], [8.14, 8.28, 1.14], [3.4, 8.19, 3.24], [1.27, 3.56, 9.49], [8.37, 1.54, 10.02], [9.96, 5.12, 8.93], [10.32, 7.53, 10.88], [3.12, 0.98, 4.22], [1.26, 8.39, 5.38], [10.1, 11.44, 4.25], [9.63, 2.26, 2.91], [1.4, 10.02, 2.93], [5.53, 0.86, 8.11], [2.41, 5.42, 3.38], [5.97, 3.86, 7.33], [10.77, 6.19, 4.03], [6.37, 3.46, 10.42], [9.01, 10.16, 9.81], [5.59, 10.38, 2.4], [4.29, 3.67, 2.55], [4.1, 5.1, 9.01], [11.49, 0.04, 1.3], [8.06, 9.56, 3.65], [6.48, 9.76, 8.83], [9.14, 5.67, 1.47], [0.07, 3.38, 4.66], [6.23, 7.84, 4.34], [0.14, 9.65, 9.19], [6.86, 6.82, 8.23], [7.53, 6.27, 10.88], [0.81, 11.29, 5.6], [3.41, 3.03, 0.03], [8.56, 10.97, 1.33], [10.28, 0.09, 7.71], [7.82, 1.17, 5.8], [6.02, 1.81, 3.92], [10.87, 3.23, 0.02], [5.74, 0.56, 10.99], [10.57, 8.95, 2.42], [4.0, 8.28, 8.48], [1.13, 5.55, 1.11], [2.75, 0.81, 9.59], [5.58, 10.36, 5.23], [8.52, 9.33, 6.81], [2.91, 0.18, 1.21], [11.23, 0.7, 10.13], [0.39, 2.47, 7.27], [1.04, 9.04, 0.38], [1.53, 2.84, 2.19]], "Zr": [[2.97, 4.53, 1.32], [4.2, 4.9, 7.0]]}}, "density": {"method": "The volume that VASP's r²SCAN+rVV10 gave after the learned potential's quench.", "known_error": "It was 4% from the measured density (root mean square) in 45 oxide glasses and dense films.", "g_per_cm3": 5.92}, "thermal_conductivity": {"method": "Calculated by the harmonic theory of Allen and Feldman, in r²SCAN+rVV10 without spin, by our plane-wave PAW DFT code. That relaxed the cell's atoms again at its volume, to 0.003 eV/Å, and found its force constants by perturbation theory, at 500 eV and Γ. They were interpolated to 4×4×4 wavevectors, with the long-ranged forces of the Born charges. A mode's diffusivity sums its couplings to the others by the heat flux, and we gave that sum's delta function a Gaussian's standard deviation of 0.86 meV, which is four spacings of the lower half of the modes. The modes have Bose–Einstein statistics, and the structure is frozen at every temperature. Anharmonicity, the long free paths of sound waves, any electrons' heat and a film's interfaces are left out.", "known_error": "It usually reads low, and it failed its check on films. For about 55 bulk oxide glasses at room temperature, it gave a median 0.8 of the measured value, and 0.65 to 1.1 for eight in ten. About a quarter of those were measured as diffusivities, which we multiplied by our own heat capacities. For 19 oxide and nitride films the median was 0.8 too, but that range was 0.5 to 1.6, and it predicted the changes between one laboratory's films no better than assuming none. In–Zn and In–Ga–Zn oxides read 0.45 to 0.75, and no oxide of Hf or Zr could be checked. Other temperatures are nearly unchecked, and the cold values can be much lower still, as Si₃N₄'s was at 100 K.", "at_300_k_w_per_m_k": 0.763, "along_x_y_and_z_at_300_k_w_per_m_k": [0.775, 0.725, 0.789], "by_temperature_w_per_m_k": {"100 K": 0.428, "150 K": 0.572, "200 K": 0.664, "250 K": 0.724, "300 K": 0.763, "400 K": 0.809, "500 K": 0.833, "600 K": 0.847}}, "dielectric_response": {"method": "Perturbation theory in r²SCAN+rVV10 by our DFT code, on a shifted 2×2×2 mesh, with the ions' part from the harmonic modes at Γ. One soft mode can dominate that part in a cell.", "known_error": "These weren't themselves checked against measurements. In 356 oxide cells both constants were a median 2% above those of a method in VASP, whose static constant erred by about 25% against measured oxides. That one was 1.6 to 1.8 times too high for five of nine films with much La or Zr, and only 0.4 to 0.6 of the four highest measured constants, those of Nb₂O₅, SrTa₂O₆, LaLuO₃ and a bismuth borate.", "electronic_dielectric_constant": 4.15, "static_dielectric_constant": 28.0, "mean_born_charges_e": {"Al": 2.65, "La": 4.06, "O": -2.5, "Zr": 4.6}}, "run_times": ["r²SCAN+rVV10 relaxation, perturbation theory with a field and Allen–Feldman sums in our DFT code (101 atoms): 620 s on 16 vCPUs (AMD EPYC)."]}